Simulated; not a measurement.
{"formula": "MgCuGe", "space_group": "P4/nmm", "property": "relaxed structure and formation energy", "method": {"name": "r²SCAN", "program": "dft", "known_error": "On alloys and other crystals with few anions or none in our tests, it missed measured formation enthalpies by 0.05 eV per atom and volumes by 1.5% on average. Its competing phases and elements may have used any of our builds. Put on one zero, their energies agreed within 0.13 meV per atom in nine of ten, but about one magnetic run in fifty ended in another state."}, "notes": ["A learned potential took the relaxation's first steps, and DFT finished it. No distortion of lower symmetry was looked for, except any that an order of spins or orbitals brings, so the crystal may be unstable against one.", "The hull is built from a list of measured and predicted phases of these elements, in the same method. Most of those were relaxed by a learned potential and then loosely by DFT, which in a few left the potential's cell as it was.", "In our tests the cohesive energies of 22 transition metals missed by 0.4 eV per atom on average, and a compound carries its elements' errors in proportion.", "The states at the Fermi level are averaged over about 0.1 eV.", "The formation energy is relative to hcp Mg, fcc Cu and diamond Ge."], "structure": {"origin_choice": 2, "cell": {"a": 3.957, "c": 6.266}, "sites": [["Mg", "2c", 0.25, 0.25, 0.3223], ["Cu", "2a", 0.75, 0.25, 0], ["Ge", "2c", 0.25, 0.25, 0.7578]], "relaxed_in": "r²SCAN", "before_relaxation": {"source": "a calculated one from the Alexandria database", "space_group": "P4/nmm", "origin_choice": 2, "cell": {"a": 4.008, "c": 6.291}, "sites": [["Mg", "2c", 0.25, 0.25, 0.3211], ["Cu", "2a", 0.75, 0.25, 0], ["Ge", "2c", 0.25, 0.25, 0.7551]]}}, "values": {"formation_energy_eV_per_atom": -0.193, "energy_above_hull_meV_per_atom": 7, "cohesive_energy_eV_per_atom": 3.35, "band_gap_eV": 0.0, "states_at_fermi_level_per_eV_per_atom": 0.28, "unenhanced_sommerfeld_coefficient_mJ_per_K2_per_mol_of_atoms": 0.66, "density_g_per_cm3": 5.43, "volume_Å3_per_atom": 16.35, "magnetic_order": "none", "dimensions_of_bonding": 3, "is_polar": false, "nearest_neighbours_Å": {"Cu–Ge": 2.49, "Mg–Ge": 2.73}, "neighbours": {"Mg": "5 Ge (1 at 2.73 and 4 at 2.84 Å) and 4 Cu at 2.83 Å", "Cu": "4 Ge at 2.49 Å, 4 Cu at 2.80 Å and 4 Mg at 2.83 Å", "Ge": "4 Cu at 2.49 Å and 5 Mg (1 at 2.73 and 4 at 2.84 Å)"}, "shortest_distances_of_other_pairs_Å": {"Mg–Mg": 3.58, "Ge–Ge": 3.96}, "lowest_mixture_of_other_formulas": [{"formula": "Mg2Cu3Ge", "space_group": "P6_3/mmc", "share_of_atoms": 0.667, "formation_energy_eV_per_atom": -0.211, "structure_is_from": "the Materials Project"}, {"formula": "Mg2Ge", "space_group": "Fm-3m", "share_of_atoms": 0.167, "formation_energy_eV_per_atom": -0.351, "structure_is_from": "the Materials Project"}, {"formula": "Ge", "share_of_atoms": 0.167}], "energy_above_that_mixture_meV_per_atom": 7}, "notes_on_the_results": {"notes": ["Another structure of this formula, one built by analogy with a form of MgCuSn, in space group F-43m, lies 50 meV per atom above the crystal.", "The relaxed crystal is itself among the listed phases, one from Alexandria.", "No lower state came from starting with parallel spins."]}, "run_times": {"relaxation_and_ground_state": ["The learned potential PET-MAD, first guess at the structure, which DFT may not use (6 atoms): 15 s on 4 vCPUs (Intel Xeon).", "r²SCAN single point, 5 runs (6 atoms): from 4 s (96 k-points, spin-polarised) to 8 s (384 k-points, spin-polarised, light settings) on 4 vCPUs, summing to 28 s.", "r²SCAN relaxation, 2 runs (6 atoms): 15 s (384 k-points, 6 steps) and 20 s (968 k-points, 5 steps) on 4 vCPUs (Intel Xeon 6975P-C).", "r²SCAN single point with band energies (6 atoms, 490 k-points, bands at 209 k-points): 17 s on 4 vCPUs (Intel Xeon Platinum 8375C).", "Together these used 6.3 vCPU-minutes."]}}